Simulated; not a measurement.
{"material": "amorphous SiO₂/largely crystalline HfO₂ with an oxide layer of 50% Ta and 50% Tl", "family": "dipole layers between amorphous silica and largely crystalline hafnia", "design": {"dopant": "Tl", "codopant": "Ta", "share": 50}, "added_cations_1e14_per_cm2": {"Ta": 3.63, "Tl": 3.63}, "method": "Learned potentials made this structure. NEP89 quenched the two films, and PET-MAD relaxed them, and then, with every mass set to 25 u, melted the middle of the stack at 5000 K, held it at 3200 K for 4.5 ps, cooled it to 1400 K in 9 ps and then to 100 K, and relaxed it. r²SCAN at 500 eV (PAW, Γ point, dipole correction) then relaxed it for up to 12 steps, towards 0.12 eV/Å. Atoms tagged 0 stayed where the potentials put them, and those tagged 2 moved as one body. The undoped stacks' and crystalline oxides' values were calculated beforehand in the DFT code, with the same PAW files. A threshold shift is the vacuum step of a blank, which is the same stack with a layer of HfO₂, less this stack's.", "check_against_measurements": "This method missed its check: for six elements, differences between mean shifts were 0.32 V off, where 0.25 was allowed and predicting no change gives 0.44. That supports a large change's direction, and not its size. The other quantities are unchecked. No measured shift was compared for Tl.", "limits": "There is no silicon channel, gate metal or fixed charge, and the layer was put at the interface by hand. The potentials have no explicit long-range electrostatics. PET-MAD's energies favour large dipoles more than r²SCAN's do, so it probably exaggerates differences between layers. The slab's free faces can set its gap. The melt's height is fixed by an assumed volume for each oxide, which the added thickness mostly repeats.", "note": "This is one small glass. Its step scatters from glass to glass by 0.6 to 1.2 V, depending on the layer, so only the mean of many is a prediction. A state's shares are as the DFT code divides it among the atoms, and another division would give other shares.", "zero_of_the_shifts": "The blank only adds HfO₂ to HfO₂, which should shift nothing, yet its vacuum step lies 0.26 ± 0.05 V from that of the stack with no layer, for an unknown cause. So the zero of these shifts is unsure by about that much, and those from the blank were mostly more negative than the measured ones.", "threshold_shift_of_all_cells_V": {"mean": -0.627, "standard_error": 0.073, "cells": 128, "mean_from_the_stack_with_no_layer": -0.362}, "r2SCAN": {"vacuum_step_hafnia_less_silica_eV": 0.801, "slab_gap_eV": 2.41, "highest_filled_state_shares": {"Si": 0.02, "O": 0.66, "Hf": 0.02, "Tl": 0.29, "Ta": 0.0}, "lowest_empty_state_shares": {"Si": 0.43, "O": 0.57, "Hf": 0.0, "Tl": 0.0, "Ta": 0.0}, "threshold_shift_V": -2.596, "largest_force_left_eV_per_angstrom": 0.101, "dopants": {"Ta": {"effective_coordination_number": 5.08, "oxygen_bond_angstrom": 1.943, "share_of_its_oxygens_on_Si": 0.05, "share_of_its_oxygens_on_Hf": 0.86}, "Tl": {"effective_coordination_number": 3.46, "oxygen_bond_angstrom": 2.634, "share_of_its_oxygens_on_Si": 0.23, "share_of_its_oxygens_on_Hf": 0.69}}, "Si_O_Si_bridges": 46, "oxygens_on_one_Si": 3, "O_O_bonds": 0}, "structure_from_the_learned_potentials": {"cell_angstrom": [10.5, 10.5, 30.0], "elements": "Si O O Si O O Si O O O O O O O O O O O Si Si O Si O O O O Si Si O O Si O O Si Si O Si O Si Si O O O O Si Si O O O O O O O Si Si O O O Si Si Si O O Si O O O Si O O O Si O O O O Hf O O O O Hf O O O O Hf O O O O O O Hf O Hf O O Hf O O O O Hf Hf Hf Hf Hf O Hf Hf Hf Hf O Hf Hf Hf O Hf O O O O Hf O Hf O O O O O O O O O O Hf O O Hf O Hf O O O O Tl O Ta O Tl Ta O O O O O Ta Tl Ta O O O Tl", "tags": "00100110100011011001000010011011101100100111100001101101110010010111010111121121111211222212122221221222112121112122112211122111221212221122211211111111111111111111", "positions_angstrom": [[9.808, 4.388, 6.282], [6.827, 3.411, 8.076], [8.934, 5.965, 14.54], [0.954, 9.727, 6.73], [6.502, 7.398, 5.734], [4.905, 6.67, 10.138], [2.978, 4.483, 9.437], [2.878, 5.903, 8.638], [8.629, 7.71, 10.033], [0.759, 0.532, 5.744], [5.803, 4.938, 6.286], [9.678, 7.114, 7.738], [5.294, 5.435, 12.496], [4.496, 0.499, 11.688], [9.866, 4.404, 7.897], [3.048, 8.346, 9.48], [9.312, 1.776, 12.222], [4.779, 7.23, 7.571], [6.358, 0.833, 6.718], [8.741, 0.45, 11.44], [8.28, 4.0, 5.888], [10.03, 7.358, 6.175], [0.396, 3.266, 5.79], [7.738, 0.859, 7.617], [6.289, 4.382, 10.391], [0.888, 8.255, 6.049], [6.811, 3.658, 6.48], [9.715, 8.009, 11.229], [2.244, 9.851, 11.472], [4.859, 0.7, 7.434], [10.481, 3.561, 9.085], [3.161, 7.312, 11.922], [5.673, 2.732, 12.377], [3.263, 0.778, 7.868], [5.805, 3.316, 9.3], [3.21, 4.84, 11.012], [3.914, 7.117, 8.914], [10.159, 9.804, 7.752], [5.818, 1.358, 11.481], [6.037, 6.415, 6.929], [4.265, 3.652, 8.895], [10.304, 4.306, 12.804], [5.944, 1.838, 9.927], [1.548, 3.695, 9.231], [4.172, 6.104, 11.486], [0.844, 1.93, 6.595], [7.196, 6.24, 8.088], [6.655, 10.052, 5.737], [10.175, 5.834, 5.608], [2.226, 2.022, 11.661], [9.504, 6.827, 12.275], [2.39, 1.992, 7.158], [0.752, 7.903, 10.714], [2.972, 0.768, 11.096], [7.415, 8.677, 6.131], [9.364, 9.504, 11.835], [9.571, 3.497, 10.358], [3.134, 0.888, 9.454], [9.21, 0.554, 8.264], [8.287, 7.394, 8.506], [9.25, 3.392, 12.013], [6.299, 2.237, 5.873], [8.869, 8.301, 5.487], [2.298, 8.346, 10.948], [10.222, 1.77, 7.794], [3.284, 8.429, 16.983], [7.147, 0.464, 11.764], [6.277, 4.199, 11.996], [7.6, 8.695, 7.773], [9.081, 0.633, 9.848], [2.43, 9.941, 7.398], [10.154, 5.869, 13.44], [9.375, 8.07, 16.607], [4.893, 6.064, 18.682], [6.088, 5.605, 20.887], [6.24, 9.058, 24.502], [2.525, 3.982, 19.052], [0.979, 8.026, 18.472], [2.742, 9.061, 24.504], [8.537, 2.611, 18.467], [9.454, 5.216, 17.227], [9.693, 9.066, 18.419], [7.769, 8.031, 18.682], [4.486, 6.655, 22.5], [6.128, 9.314, 17.271], [2.634, 8.045, 20.387], [4.484, 2.657, 24.076], [9.738, 6.619, 24.461], [0.988, 9.38, 22.691], [2.738, 3.806, 24.513], [7.854, 5.29, 19.107], [6.236, 1.364, 24.447], [5.8, 1.003, 18.73], [2.738, 10.495, 22.97], [0.98, 1.41, 22.491], [6.24, 10.496, 22.974], [4.484, 1.405, 22.49], [9.776, 2.82, 20.65], [9.739, 10.499, 22.977], [9.74, 9.063, 24.508], [9.783, 0.325, 20.956], [4.489, 9.378, 22.685], [7.988, 1.408, 22.494], [4.49, 7.911, 24.08], [0.888, 1.44, 20.289], [8.181, 1.59, 20.374], [0.986, 2.657, 24.081], [5.064, 7.66, 17.305], [6.233, 3.806, 24.503], [0.984, 6.863, 20.282], [8.0, 6.895, 20.4], [9.759, 4.221, 19.102], [7.991, 7.912, 24.081], [6.154, 0.244, 20.891], [6.236, 5.246, 22.98], [2.737, 5.247, 22.986], [4.462, 7.058, 20.478], [4.608, 8.713, 19.128], [0.989, 7.914, 24.086], [9.736, 1.367, 24.451], [6.355, 8.147, 20.68], [2.734, 0.132, 20.748], [3.384, 0.812, 18.351], [9.738, 5.249, 22.987], [7.992, 6.658, 22.498], [2.558, 9.378, 18.731], [1.009, 5.368, 18.93], [3.158, 3.456, 17.176], [7.989, 4.132, 22.694], [7.992, 9.38, 22.688], [2.877, 5.516, 20.718], [2.738, 6.618, 24.457], [6.705, 3.039, 20.48], [2.734, 1.364, 24.442], [0.987, 4.133, 22.699], [6.241, 6.616, 24.451], [4.668, 2.135, 17.357], [0.722, 0.02, 18.708], [4.484, 4.129, 22.688], [7.986, 2.66, 24.081], [9.736, 3.808, 24.513], [4.324, 1.394, 20.32], [4.497, 3.249, 19.313], [0.984, 6.66, 22.503], [6.274, 3.551, 17.527], [6.608, 6.662, 16.316], [0.586, 1.718, 16.324], [8.736, 0.496, 16.628], [8.497, 6.457, 16.283], [2.551, 2.645, 20.574], [7.297, 9.755, 15.057], [6.173, 4.355, 19.29], [0.839, 2.856, 18.668], [9.729, 8.027, 20.25], [9.742, 5.531, 20.808], [8.218, 10.438, 19.142], [5.988, 1.541, 15.956], [6.5, 9.588, 19.197], [1.878, 6.227, 16.204], [7.736, 2.102, 16.714], [7.84, 4.108, 12.382], [1.063, 6.265, 13.988], [8.592, 3.054, 15.507], [2.539, 3.401, 13.505]]}, "structure_after_r2SCAN": {"cell_angstrom": [10.5, 10.5, 30.0], "elements": "Si O O Si O O Si O O O O O O O O O O O Si Si O Si O O O O Si Si O O Si O O Si Si O Si O Si Si O O O O Si Si O O O O O O O Si Si O O O Si Si Si O O Si O O O Si O O O Si O O O O Hf O O O O Hf O O O O Hf O O O O O O Hf O Hf O O Hf O O O O Hf Hf Hf Hf Hf O Hf Hf Hf Hf O Hf Hf Hf O Hf O O O O Hf O Hf O O O O O O O O O O Hf O O Hf O Hf O O O O Tl O Ta O Tl Ta O O O O O Ta Tl Ta O O O Tl", "tags": "00100110100011011001000010011011101100100111100001101101110010010111010111121121111211222212122221221222112121112122112211122111221212221122211211111111111111111111", "positions_angstrom": [[9.808, 4.388, 6.282], [6.827, 3.411, 8.076], [9.478, 5.751, 14.681], [0.954, 9.727, 6.73], [6.502, 7.398, 5.734], [4.909, 6.644, 10.121], [2.982, 4.49, 9.455], [2.878, 5.903, 8.638], [8.655, 7.628, 10.045], [0.759, 0.532, 5.744], [5.803, 4.938, 6.286], [9.678, 7.114, 7.738], [5.32, 5.434, 12.492], [4.483, 0.496, 11.678], [9.866, 4.404, 7.897], [3.058, 8.354, 9.468], [9.306, 1.718, 12.185], [4.779, 7.23, 7.571], [6.358, 0.833, 6.718], [8.727, 0.394, 11.435], [8.28, 4.0, 5.888], [10.03, 7.358, 6.175], [0.396, 3.266, 5.79], [7.738, 0.859, 7.617], [6.31, 4.364, 10.402], [0.888, 8.255, 6.049], [6.811, 3.658, 6.48], [9.742, 7.941, 11.257], [2.229, 9.857, 11.454], [4.859, 0.7, 7.434], [10.475, 3.588, 9.11], [3.233, 7.363, 11.898], [5.694, 2.715, 12.372], [3.263, 0.778, 7.868], [5.806, 3.313, 9.312], [3.224, 4.85, 11.017], [3.914, 7.117, 8.914], [10.159, 9.804, 7.752], [5.816, 1.34, 11.48], [6.037, 6.415, 6.929], [4.265, 3.652, 8.895], [10.394, 4.218, 12.695], [5.937, 1.831, 9.924], [1.542, 3.718, 9.229], [4.186, 6.104, 11.495], [0.844, 1.93, 6.595], [7.196, 6.24, 8.088], [6.655, 10.052, 5.737], [10.175, 5.834, 5.608], [2.209, 2.039, 11.596], [9.606, 6.781, 12.342], [2.39, 1.992, 7.158], [0.773, 7.882, 10.702], [2.962, 0.772, 11.087], [7.415, 8.677, 6.131], [9.358, 9.447, 11.812], [9.527, 3.464, 10.339], [3.149, 0.869, 9.444], [9.21, 0.554, 8.264], [8.287, 7.394, 8.506], [9.26, 3.336, 12.023], [6.299, 2.237, 5.873], [8.869, 8.301, 5.487], [2.314, 8.349, 10.944], [10.222, 1.77, 7.794], [3.925, 7.486, 16.9], [7.13, 0.416, 11.73], [6.3, 4.186, 12.012], [7.6, 8.695, 7.773], [9.063, 0.579, 9.838], [2.43, 9.941, 7.398], [10.437, 5.768, 13.38], [10.231, 7.49, 16.668], [5.535, 5.081, 18.594], [6.793, 4.623, 20.772], [6.953, 8.045, 24.375], [3.228, 3.003, 18.926], [1.747, 7.061, 18.508], [3.455, 8.047, 24.377], [9.238, 1.691, 18.228], [10.12, 4.584, 17.199], [10.503, 8.14, 18.582], [8.567, 6.892, 18.456], [5.2, 5.642, 22.373], [6.815, 8.317, 17.152], [3.382, 7.055, 20.363], [5.198, 1.644, 23.949], [10.451, 5.606, 24.334], [1.702, 8.366, 22.564], [3.451, 2.793, 24.386], [8.54, 4.225, 19.031], [6.949, 0.351, 24.32], [6.504, 0.014, 18.602], [3.452, 9.482, 22.843], [1.694, 0.396, 22.364], [6.954, 9.482, 22.847], [5.197, 0.391, 22.363], [10.436, 1.812, 20.477], [10.453, 9.486, 22.85], [10.453, 8.049, 24.382], [10.474, -0.723, 20.757], [5.202, 8.364, 22.558], [8.702, 0.395, 22.368], [5.203, 6.898, 23.953], [1.588, 0.502, 20.183], [8.856, 0.594, 20.202], [1.699, 1.644, 23.954], [5.682, 6.674, 17.214], [6.946, 2.793, 24.376], [1.752, 5.826, 20.213], [8.728, 5.848, 20.287], [10.471, 3.259, 18.922], [8.704, 6.898, 23.954], [6.897, -0.754, 20.749], [6.95, 4.233, 22.853], [3.45, 4.233, 22.859], [5.184, 6.099, 20.382], [5.312, 7.744, 19.028], [1.702, 6.9, 23.959], [10.45, 0.354, 24.324], [7.128, 7.162, 20.469], [3.465, -0.863, 20.622], [4.104, -0.147, 18.24], [10.452, 4.236, 22.86], [8.705, 5.644, 22.372], [3.302, 8.434, 18.701], [1.744, 4.397, 18.775], [3.879, 2.545, 17.06], [8.702, 3.118, 22.567], [8.706, 8.367, 22.561], [3.569, 4.518, 20.606], [3.452, 5.605, 24.33], [7.382, 2.013, 20.369], [3.448, 0.351, 24.315], [1.701, 3.12, 22.572], [6.955, 5.602, 24.324], [5.353, 1.201, 17.22], [1.487, -0.904, 18.59], [5.197, 3.115, 22.562], [8.7, 1.647, 23.954], [10.449, 2.795, 24.386], [5.047, 0.419, 20.203], [5.189, 2.249, 19.208], [1.698, 5.647, 22.376], [6.905, 2.654, 17.42], [7.204, 5.772, 16.253], [1.323, 0.508, 16.244], [9.371, -0.089, 16.056], [9.099, 5.948, 16.53], [3.262, 1.652, 20.462], [7.823, 9.01, 14.881], [6.833, 3.37, 19.216], [1.549, 1.884, 18.551], [10.434, 6.987, 20.268], [10.474, 4.494, 20.664], [8.909, 9.474, 18.866], [6.639, 0.733, 15.753], [7.197, 8.637, 19.017], [2.134, 5.718, 16.112], [8.394, 1.463, 16.408], [7.865, 4.081, 12.393], [1.454, 6.055, 13.609], [9.08, 2.607, 15.26], [2.343, 3.281, 13.626]]}, "run_times": ["melt and quench of 2 cells with the learned potential PET-MAD, 64 runs (164 atoms): 2,117 to 5,622 s each on 4 vCPUs (AMD EPYC, Intel Xeon).", "r²SCAN relaxation, 128 runs (164 atoms): 115 to 777 s each on 16 vCPUs (AMD EPYC, Intel Xeon).", "HSE06 single point, 4 runs (164 atoms): 643 to 810 s each on 16 vCPUs (AMD EPYC)."]}